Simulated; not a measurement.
{"material": "amorphous SiO₂/largely crystalline HfO₂ with an oxide layer of 75% Rb and 25% Ga", "family": "dipole layers between amorphous silica and largely crystalline hafnia", "design": {"dopant": "Ga", "codopant": "Rb", "share": 75}, "added_cations_1e14_per_cm2": {"Ga": 1.81, "Rb": 5.44}, "method": "Learned potentials made this structure. NEP89 quenched the two films, and PET-MAD relaxed them, and then, with every mass set to 25 u, melted the middle of the stack at 5000 K, held it at 3200 K for 4.5 ps, cooled it to 1400 K in 9 ps and then to 100 K, and relaxed it. r²SCAN at 500 eV (PAW, Γ point, dipole correction) then relaxed it for up to 12 steps, towards 0.12 eV/Å. Atoms tagged 0 stayed where the potentials put them, and those tagged 2 moved as one body. The undoped stacks' and crystalline oxides' values were calculated beforehand in the DFT code, with the same PAW files. A threshold shift is the vacuum step of a blank, which is the same stack with a layer of HfO₂, less this stack's.", "check_against_measurements": "This method missed its check: for six elements, differences between mean shifts were 0.32 V off, where 0.25 was allowed and predicting no change gives 0.44. That supports a large change's direction, and not its size. The other quantities are unchecked. No measured shift was compared for Ga. No measured shift was compared for Rb.", "limits": "There is no silicon channel, gate metal or fixed charge, and the layer was put at the interface by hand. The potentials have no explicit long-range electrostatics. PET-MAD's energies favour large dipoles more than r²SCAN's do, so it probably exaggerates differences between layers. The slab's free faces can set its gap. The melt's height is fixed by an assumed volume for each oxide, which the added thickness mostly repeats.", "note": "This is one small glass. Its step scatters from glass to glass by 0.6 to 1.2 V, depending on the layer, so only the mean of many is a prediction. A state's shares are as the DFT code divides it among the atoms, and another division would give other shares.", "zero_of_the_shifts": "The blank only adds HfO₂ to HfO₂, which should shift nothing, yet its vacuum step lies 0.26 ± 0.05 V from that of the stack with no layer, for an unknown cause. So the zero of these shifts is unsure by about that much, and those from the blank were mostly more negative than the measured ones.", "threshold_shift_of_all_cells_V": {"mean": -1.394, "standard_error": 0.114, "cells": 125, "mean_from_the_stack_with_no_layer": -1.127}, "r2SCAN": {"vacuum_step_hafnia_less_silica_eV": -0.651, "slab_gap_eV": 4.094, "highest_filled_state_shares": {"O": 0.92, "Si": 0.05, "Hf": 0.0, "Ga": 0.0, "Rb": 0.03}, "lowest_empty_state_shares": {"O": 0.54, "Si": 0.05, "Hf": 0.2, "Ga": 0.04, "Rb": 0.18}, "threshold_shift_V": -0.688, "largest_force_left_eV_per_angstrom": 0.117, "dopants": {"Ga": {"effective_coordination_number": 3.98, "oxygen_bond_angstrom": 1.84, "share_of_its_oxygens_on_Si": 0.75, "share_of_its_oxygens_on_Hf": 0.25}, "Rb": {"effective_coordination_number": 4.63, "oxygen_bond_angstrom": 2.845, "share_of_its_oxygens_on_Si": 0.62, "share_of_its_oxygens_on_Hf": 0.46}}, "Si_O_Si_bridges": 43, "oxygens_on_one_Si": 10, "O_O_bonds": 0}, "structure_from_the_learned_potentials": {"cell_angstrom": [10.5, 10.5, 30.0], "elements": "O Si O O O O Si O O O Si O O O Si O O Si O Si O Si O O O Si O Si Si O Si Si O O O O Si O O O O O Si O O O O O Si Si Si Si O O O O O O O O Si O O Si Si Si O O Si O Si O Hf O O O Hf Hf Hf O O O Hf Hf O O O Hf Hf O O Hf O O O O Hf O O Hf Hf Hf O O O O O O Hf O Hf O O O O O Hf O Hf Hf O Hf O Hf O O O O O O Hf O Hf O O O O O Hf Hf O O O O Ga Rb O Rb Rb O O Rb O O Rb Ga Rb O", "tags": "10101111011001011011101010001011110111000010000100101010010000010110110022222221112212211212111112211222112221112121212121212121221122121211121111111111111111", "positions_angstrom": [[2.074, 2.417, 16.183], [9.276, 6.598, 9.143], [1.155, 10.227, 10.383], [2.996, 5.014, 5.426], [6.882, 2.04, 11.49], [8.848, 8.019, 12.327], [10.423, 4.719, 12.961], [9.34, 1.313, 10.434], [1.563, 6.036, 7.157], [8.631, 6.178, 10.555], [0.112, 0.707, 11.212], [9.256, 2.443, 7.711], [2.486, 1.594, 9.151], [7.872, 9.65, 14.06], [8.118, 1.306, 7.6], [7.634, 10.091, 11.308], [3.982, 5.935, 12.333], [5.619, 5.34, 8.697], [3.47, 0.456, 11.477], [2.681, 0.313, 10.109], [7.123, 2.569, 14.19], [3.418, 9.474, 7.68], [2.169, 1.208, 13.671], [8.483, 7.932, 8.625], [3.456, 9.584, 13.741], [4.455, 5.193, 6.129], [5.246, 6.572, 5.767], [1.819, 4.564, 6.494], [3.018, 1.428, 17.067], [4.248, 5.209, 7.787], [3.537, 0.588, 13.104], [0.975, 3.475, 10.593], [0.166, 3.623, 14.104], [10.275, 4.187, 11.431], [0.328, 7.123, 9.09], [6.669, 6.346, 12.351], [8.51, 9.607, 12.632], [2.361, 4.243, 11.043], [0.644, 3.569, 8.998], [4.739, 2.2, 7.843], [10.146, 8.079, 6.716], [4.772, 8.794, 7.105], [8.282, 6.547, 12.081], [6.522, 4.073, 8.178], [7.016, 1.912, 6.566], [3.622, 9.763, 9.283], [6.17, 6.789, 8.225], [4.921, 1.427, 13.33], [5.922, 2.996, 7.087], [5.887, 7.631, 6.852], [7.732, 1.046, 10.567], [8.675, 8.676, 7.199], [10.015, 10.348, 12.455], [8.685, 10.321, 7.248], [1.059, 2.023, 11.334], [0.257, 4.085, 6.391], [2.465, 3.141, 7.015], [9.087, 5.629, 13.178], [2.119, 8.528, 7.533], [7.323, 1.287, 9.014], [10.026, 3.853, 7.844], [3.101, 0.407, 6.947], [5.366, 3.873, 5.827], [5.456, 5.34, 11.864], [0.922, 7.451, 7.596], [6.206, 2.423, 12.939], [5.565, 3.912, 12.538], [9.201, 5.213, 8.244], [2.692, 4.91, 12.518], [5.423, 5.309, 10.267], [3.167, 1.871, 7.695], [7.318, 8.254, 6.362], [9.74, 2.562, 23.044], [8.386, 9.566, 24.505], [3.135, 6.062, 24.514], [8.385, 6.062, 24.506], [9.753, 6.061, 23.037], [7.084, 4.31, 24.143], [9.753, 9.563, 23.036], [9.462, 4.776, 18.708], [0.92, 9.628, 16.402], [4.935, 6.13, 17.23], [1.838, 7.812, 24.144], [7.09, 7.813, 24.136], [9.607, 6.155, 20.878], [8.327, 0.826, 22.554], [5.936, 2.564, 24.572], [0.625, 9.722, 18.383], [8.255, 7.88, 20.349], [3.077, 4.305, 22.563], [7.066, 9.576, 20.794], [1.831, 0.814, 24.151], [4.281, 0.652, 19.232], [4.171, 7.858, 18.935], [7.119, 6.119, 20.519], [4.146, 4.414, 19.042], [2.823, 7.923, 20.45], [0.683, 2.562, 24.574], [5.606, 4.31, 22.759], [5.288, 2.542, 19.125], [5.603, 9.591, 19.496], [4.501, 6.063, 23.042], [0.357, 4.31, 22.761], [5.945, 6.068, 24.564], [9.08, 2.56, 20.798], [1.973, 0.907, 18.277], [3.089, 7.814, 22.56], [5.605, 0.816, 22.76], [4.489, 2.564, 23.051], [4.308, 2.594, 20.924], [2.707, 0.969, 20.407], [6.716, 3.995, 19.18], [5.946, 9.561, 24.566], [1.758, 2.722, 20.332], [5.616, 7.814, 22.748], [1.76, 6.044, 20.39], [7.084, 0.815, 24.143], [4.274, 9.381, 20.993], [4.5, 9.564, 23.044], [3.045, 6.813, 17.338], [3.127, 2.565, 24.532], [2.869, 4.337, 20.525], [8.328, 4.303, 22.555], [8.366, 4.457, 20.322], [0.694, 6.066, 24.568], [1.715, 9.711, 20.3], [3.134, 9.565, 24.516], [9.539, 9.518, 20.955], [0.357, 0.817, 22.76], [3.076, 0.826, 22.565], [5.535, 6.081, 19.21], [2.873, 7.706, 15.649], [1.832, 4.31, 24.15], [8.377, 2.564, 24.523], [1.511, 5.559, 17.505], [0.368, 7.813, 22.751], [6.755, 1.004, 19.147], [8.34, 7.815, 22.55], [8.463, 0.662, 20.33], [0.278, 6.244, 18.985], [6.705, 7.958, 18.863], [0.693, 9.56, 24.567], [4.366, 2.328, 17.374], [9.648, 7.917, 18.742], [2.523, 9.5, 15.427], [10.062, 2.744, 17.12], [1.718, 7.892, 18.58], [2.112, 8.018, 11.641], [6.863, 0.7, 16.017], [1.281, 5.707, 12.898], [3.019, 3.935, 13.723], [9.839, 7.646, 15.354], [3.649, 0.128, 16.321], [4.293, 6.163, 20.911], [5.152, 4.106, 15.497], [1.787, 2.781, 14.445], [5.576, 7.997, 14.659], [9.542, 0.386, 18.656]]}, "structure_after_r2SCAN": {"cell_angstrom": [10.5, 10.5, 30.0], "elements": "O Si O O O O Si O O O Si O O O Si O O Si O Si O Si O O O Si O Si Si O Si Si O O O O Si O O O O O Si O O O O O Si Si Si Si O O O O O O O O Si O O Si Si Si O O Si O Si O Hf O O O Hf Hf Hf O O O Hf Hf O O O Hf Hf O O Hf O O O O Hf O O Hf Hf Hf O O O O O O Hf O Hf O O O O O Hf O Hf Hf O Hf O Hf O O O O O O Hf O Hf O O O O O Hf Hf O O O O Ga Rb O Rb Rb O O Rb O O Rb Ga Rb O", "tags": "10101111011001011011101010001011110111000010000100101010010000010110110022222221112212211212111112211222112221112121212121212121221122121211121111111111111111", "positions_angstrom": [[2.668, 3.011, 16.122], [9.276, 6.598, 9.143], [1.18, 10.265, 10.452], [2.996, 5.014, 5.426], [7.004, 2.39, 11.384], [8.837, 8.251, 12.303], [10.479, 4.938, 12.948], [9.383, 1.38, 10.368], [1.563, 6.036, 7.157], [8.666, 6.272, 10.587], [0.15, 0.826, 11.182], [9.256, 2.443, 7.711], [2.486, 1.594, 9.151], [8.019, 9.907, 14.16], [8.118, 1.306, 7.6], [7.603, 10.377, 11.462], [3.985, 6.254, 12.141], [5.619, 5.34, 8.697], [3.479, 0.487, 11.516], [2.709, 0.314, 10.131], [7.255, 2.899, 14.078], [3.418, 9.474, 7.68], [2.32, 1.592, 13.642], [8.483, 7.932, 8.625], [3.723, 10.051, 13.964], [4.455, 5.193, 6.129], [5.246, 6.572, 5.767], [1.819, 4.564, 6.494], [3.612, 2.139, 17.124], [4.248, 5.209, 7.787], [3.668, 0.921, 13.089], [0.99, 3.585, 10.596], [0.338, 3.94, 14.151], [10.302, 4.284, 11.462], [0.328, 7.123, 9.09], [6.688, 6.636, 12.289], [8.558, 9.83, 12.694], [2.384, 4.378, 10.969], [0.644, 3.569, 8.998], [4.739, 2.2, 7.843], [10.146, 8.079, 6.716], [4.772, 8.794, 7.105], [8.322, 6.753, 12.082], [6.522, 4.073, 8.178], [7.016, 1.912, 6.566], [3.622, 9.763, 9.283], [6.17, 6.789, 8.225], [5.039, 1.77, 13.13], [5.922, 2.996, 7.087], [5.887, 7.631, 6.852], [7.767, 1.237, 10.576], [8.675, 8.676, 7.199], [10.051, 10.556, 12.482], [8.685, 10.321, 7.248], [1.096, 2.129, 11.312], [0.257, 4.085, 6.391], [2.465, 3.141, 7.015], [9.133, 5.838, 13.167], [2.119, 8.528, 7.533], [7.323, 1.287, 9.014], [10.026, 3.853, 7.844], [3.101, 0.407, 6.947], [5.366, 3.873, 5.827], [5.478, 5.626, 11.817], [0.922, 7.451, 7.596], [6.32, 2.765, 12.84], [5.639, 4.244, 12.558], [9.201, 5.213, 8.244], [2.723, 5.203, 12.356], [5.478, 5.358, 10.253], [3.167, 1.871, 7.695], [7.318, 8.254, 6.362], [10.452, 3.503, 23.137], [9.097, 10.507, 24.598], [3.846, 7.003, 24.608], [9.096, 7.002, 24.599], [10.464, 7.002, 23.13], [7.795, 5.25, 24.236], [10.464, 10.504, 23.129], [10.03, 5.827, 18.795], [1.41, 10.297, 16.622], [5.726, 6.977, 17.285], [2.55, 8.753, 24.237], [7.801, 8.754, 24.229], [10.294, 7.068, 21.005], [9.038, 1.767, 22.647], [6.647, 3.505, 24.665], [1.237, 10.528, 18.597], [8.943, 8.83, 20.478], [3.788, 5.245, 22.656], [7.746, 10.516, 20.884], [2.542, 1.755, 24.244], [4.955, 1.568, 19.348], [4.896, 8.692, 19.026], [7.806, 7.081, 20.639], [4.798, 5.357, 19.068], [3.556, 8.809, 20.572], [1.394, 3.503, 24.667], [6.317, 5.251, 22.852], [5.907, 3.457, 19.151], [6.304, 10.515, 19.575], [5.212, 7.003, 23.135], [1.068, 5.251, 22.854], [6.656, 7.008, 24.657], [9.762, 3.506, 20.846], [2.609, 1.731, 18.394], [3.8, 8.755, 22.653], [6.316, 1.757, 22.853], [5.2, 3.504, 23.144], [4.995, 3.548, 20.979], [3.382, 1.87, 20.511], [7.341, 4.93, 19.328], [6.657, 10.502, 24.659], [2.442, 3.629, 20.413], [6.327, 8.755, 22.841], [2.442, 6.979, 20.691], [7.795, 1.756, 24.236], [4.996, 10.283, 21.074], [5.211, 10.505, 23.137], [3.773, 7.468, 17.594], [3.838, 3.506, 24.625], [3.548, 5.26, 20.604], [9.039, 5.244, 22.648], [9.009, 5.395, 20.43], [1.405, 7.007, 24.661], [2.427, 10.581, 20.424], [3.846, 10.506, 24.609], [10.232, 10.474, 21.041], [1.068, 1.758, 22.854], [3.787, 1.767, 22.658], [6.276, 6.956, 19.296], [3.372, 8.27, 15.909], [2.543, 5.25, 24.244], [9.088, 3.505, 24.616], [2.305, 6.162, 18.014], [1.079, 8.754, 22.844], [7.411, 1.954, 19.232], [9.052, 8.755, 22.643], [9.121, 1.613, 20.415], [0.99, 7.132, 19.237], [7.463, 8.907, 18.916], [1.404, 10.5, 24.66], [4.921, 3.111, 17.413], [10.363, 8.835, 18.924], [3.001, 10.075, 15.71], [11.041, 3.68, 17.649], [2.423, 8.679, 18.729], [1.66, 8.604, 12.772], [7.202, 1.277, 16.02], [1.296, 5.956, 12.724], [3.138, 4.351, 13.628], [9.3, 8.627, 16.376], [4.194, 0.762, 16.476], [5.012, 7.047, 20.995], [5.396, 4.78, 15.366], [2.011, 3.169, 14.443], [5.778, 8.35, 14.49], [10.188, 1.267, 18.762]]}, "run_times": ["melt and quench of 2 cells with the learned potential PET-MAD, 64 runs (158 atoms): 2,617 to 5,335 s each on 4 vCPUs (AMD EPYC, Intel Xeon).", "r²SCAN relaxation, 125 runs (158 atoms): 124 to 1,173 s each on 16 vCPUs (AMD EPYC, Intel Xeon).", "HSE06 single point, 4 runs (158 atoms): 615 to 832 s each on 16 vCPUs (Intel Xeon)."]}